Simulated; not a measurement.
{"fragment": "NH2", "formula": "H2N", "covered_by": "C6H6*, 2 in the cell, or 1.2 a nm²", "abbreviations": {"C6H6": "benzene, C6H6"}, "face": "Mo(321)", "about": "Part of a network of reactions for the thermal atomic layer deposition of Mo on itself. The slab was cut from the crystal at rev-vdW-DF2's lattice (a = 3.149 Å), and is 8.2 Å thick, with its lowest 45% of atoms held. It has narrow (110) terraces, between close-packed steps. In rev-vdW-DF2's tests of this slab with Cl, CO and an adatom, a finer k-mesh than the energies' moved an energy of adsorption by up to 0.02 eV (0.9%), a wider cell (where the site was the same) by 0.010 eV (0.5%), and more held layers by 0.007 eV (0.4%), where the percentages are of those energies' mean size.", "method": "Plane-wave PAW DFT in our DFT code. rev-vdW-DF2 made the structures and vibrations, from starts that learned potentials proposed, and r²SCAN+rVV10, optB88-vdW and RPBE are single points on those structures. optB88-vdW is close kin to rev-vdW-DF2, so their agreement shows little. RPBE has no dispersion, so it binds large fragments too weakly, to the slab and to each other. A star marks what is adsorbed. Energies are electronic, with no zero-point energy unless they say so. PET-MAD ran with D3 dispersion. The slab is Mo99, with its lowest 45 atoms held, in a cell of 1.67 nm² by 25 Å, with a dipole correction. Its k-mesh is 2×2 shifted for structures and 2×2 shifted for energies, which are extrapolated from a Gaussian smearing of 0.2 eV. Each energy had a search for lower electronic states. rev-vdW-DF2's also tested for a magnet, and the other methods have spin only where it found one. In a bond or a structure the slab's atoms are marked (s) and the layer's (l), and z is from the slab's highest atom under the layer alone. Atoms count as bonded within 1.22 times the sum of their covalent radii plus 0.1 Å, and hollows of different stacking aren't told apart. Wavenumbers are with the slab held still, so by the reduced mass the stretch of a bond to one of its atoms is too low, by up to about half where that atom is much the lighter. The layer is held still too, so the stretch of a heavy atom's bond to one of its light atoms can be several times too low. The layer's copies are spectators, and whatever the equation names is added to them. Every structure has that same count, which stay whole on the slab but are arranged anew, and its energy is taken against the layer alone, as its own search arranged it, which needn't be the lowest way. What is added can squeeze the spectators into the rest of a small cell, which can cost more than on a wide face at this coverage. Only a metal atom that is added, bare or in a complex, may bond to spectators, and not if one of its ligands is their like. Any other bond to one counts as another species, and so as another step. Whether such a layer would form, or last at a process's temperature, isn't tested here.", "the_layer_alone_in_rev-vdW-DF2": {"copies_by_their_bonds": {"C to 1 Mo (×2); C to 2 Mo (×4)": 2}}, "known_errors": ["Against 9 binding energies of H, O and small molecules on Ru, Rh and Ir, derived from measurements, the mean absolute error was 0.33 eV (29% of the mean size) in rev-vdW-DF2, 0.49 (43%) in r²SCAN+rVV10, 0.33 (29%) in optB88-vdW and 0.29 (25%) in RPBE. In rev-vdW-DF2, all of them were too strong. RPBE's error is mostly that of NH₃ and two alkanes, which it binds too weakly or not at all. In rev-vdW-DF2, 7 differences between them of over 0.2 eV (0.61 on average) were 25% off, and 100% had the right sign. So rev-vdW-DF2 missed our pass mark (0.2 eV and 25%, with differences under 50% off and 85% right in sign). Trends between faces are barely tested. No measured case had a halogen, a precursor or a large ligand, or was on Mo or a compound.", "That check is of clean faces. Among spectators only two values were checked, water's binding among O on Ru and CO's barrier to burning among O on Rh (with 0.44 of a layer, against the measured 0.5), and the mean absolute error was 0.18 eV (20% of the mean size) in rev-vdW-DF2, 0.33 (37%) in r²SCAN+rVV10, 0.18 (21%) in optB88-vdW and 0.27 (30%) in RPBE. These are too few for a pass.", "A lower arrangement may exist. A fragment that is no step's reactant has seldom had such a start.", "Of 161 random states and tops on covered faces, a search twice as long from another seed found one lower by over 0.1 eV for 29 (18%), by 1.12 eV at most, and only a higher one for 25. It found one for 1 of the 2 that had none.", "In 14 random cases with no spin in the narrower cells, VASP's r²SCAN+rVV10 gave the saddles' heights over their two ends within 0.008 eV of this program's on average (1.0% of their mean size), and 0.04 eV at worst."], "search": "The learned potential PET-MAD relaxed 65 starts, and then 32 changes to the lowest. Some were set aside, as it bonded to a spectator (3 starts); a spectator broke up (3 starts). Another learned potential relaxed the lowest again. DFT relaxed 4 of the proposed structures.", "reaction": "NH3(g) → NH2* + 0.5 H2(g)", "its_energy_eV": {"covered": {"rev-vdW-DF2": -1.69, "r²SCAN+rVV10": -1.81, "optB88-vdW": -1.72, "RPBE": -1.25, "range": "0.56 eV, 35% of their mean size (0.12 eV without RPBE)", "signs": "agree"}, "clean": {"rev-vdW-DF2": -1.72, "r²SCAN+rVV10": -1.87, "optB88-vdW": -1.75, "RPBE": -1.31}}, "rise_from_the_clean_face_eV": {"rev-vdW-DF2": 0.03, "r²SCAN+rVV10": 0.05, "optB88-vdW": 0.02, "RPBE": 0.06, "range": "0.04 eV, of values near zero (0.03 eV without RPBE)", "signs": "too near zero to tell"}, "in_rev-vdW-DF2": {"bonded": "N to 2 Mo", "bonded_on_the_clean_face": "N to 2 Mo", "bonds_to_the_slab_Å": {"N1–Mo(s)": [2.16, 2.16]}, "own_bonds_Å": {"N1–H2": 1.02, "N1–H3": 1.03}, "bader_charge_e": -0.52, "bader_charges_e": {"N1": -1.23, "H2": 0.35, "H3": 0.36}, "work_function_eV": {"the_layer_alone": 3.82, "with_it": 3.65}, "wavenumbers_cm-1": "115 306 467 540 645 662 1470 3339 3424", "to_the_nearest_spectators_Å": ["H3–H(l) 4.39", "N1–H(l) 4.91"], "structure_Å": "N1 0.00 0.00 1.62; H2 0.35 -0.61 2.36; H3 -0.46 0.81 2.05; Mo(s) -1.11 -0.91 0.00; Mo(s) 1.32 0.45 -0.03; H(l) -4.83 1.27 1.93; H(l) -3.63 -3.26 2.15"}, "notes": ["Some of the clean face's values are from a cell of another width."], "run_times": ["a search for a fragment's layers with the learned potential PET-MAD (207 atoms): 6,317 s on 16 vCPUs (AMD EPYC).", "anneals by molecular dynamics, and relaxations with a learned potential, and not DFT (123 atoms): 147 s on one shared H100.", "relaxations with a learned potential, and not DFT, 2 runs (123 to 126 atoms): 1 to 2 s each on one shared H100.", "rev-vdW-DF2 relaxation of a slab in our DFT code, 9 runs (123 to 126 atoms): 200 to 708 s each on 16 vCPUs (AMD EPYC, Intel Xeon).", "rev-vdW-DF2 single point on a slab in our DFT code, with a search for lower electronic states, 4 runs (123 to 126 atoms): 87 to 2,202 s each on 16 vCPUs (AMD EPYC, Intel Xeon).", "a search for a fragment's poses with the learned potential PET-MAD (102 atoms): 93 s on 16 vCPUs (Intel Xeon).", "a search for a fragment's poses among spectators with the learned potential PET-MAD (126 atoms): 292 s on 16 vCPUs (AMD EPYC).", "r²SCAN+rVV10 single point on a slab in our DFT code, with a search for lower electronic states, 2 runs (123 to 126 atoms): 230 to 324 s each on 16 vCPUs (AMD EPYC, Intel Xeon).", "optB88-vdW single point on a slab in our DFT code, with a search for lower electronic states, 2 runs (123 to 126 atoms): 103 to 144 s each on 16 vCPUs (Intel Xeon).", "RPBE single point on a slab in our DFT code, with a search for lower electronic states, 2 runs (123 to 126 atoms): 43 to 58 s each on 16 vCPUs (AMD EPYC).", "rev-vdW-DF2 force constants of an adsorbate by finite differences in our DFT code (126 atoms): 916 s on 16 vCPUs (AMD EPYC)."]}